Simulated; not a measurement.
{"formula": "CsPbI3", "space_group": "Pnma", "property": "lattice thermal conductivity", "of": {"temperature_K": 300}, "method": {"name": "the phonons' Boltzmann equation with three-phonon, four-phonon and isotope scattering, and wave-like tunnelling between branches, on forces from r²SCAN+rVV10", "program": "The DFT code, phono3py 4.13 and FourPhonon 1.3, with our own scripts for the force constants", "known_error": "In our tests near 300 K, some in PBEsol, crystals that were too anharmonic for this method or had imaginary modes came out at 0.3 to 4 times the measured value."}, "notes": ["An element's sites are numbered in the order in which the structure lists them.", "Wavevectors q are in the reciprocal axes of the conventional cell.", "The vibrations are calculated without spin–orbit coupling, which can shift them with such heavy atoms.", "The remaining notes are on the crystal's structure and ground state.", "Without spin–orbit coupling, the gap in r²SCAN+rVV10 of a halide of Tl or Pb is typically about 10% too narrow.", "With spin–orbit coupling a gap in r²SCAN+rVV10 is usually too narrow, so it needn't be nearer the real one than the gap without."], "caution": "Some of these results are doubtful; see the notes after them.", "structure": {"cell": {"a": 10.448, "b": 4.789, "c": 17.746}, "sites": [["Cs", "4c", 0.0836, 0.25, 0.1715], ["Pb", "4c", 0.3396, 0.25, 0.9391], ["I", "4c", 0.1999, 0.25, 0.7862], ["I", "4c", 0.3385, 0.25, 0.5022], ["I", "4c", 0.4669, 0.25, 0.1142]], "relaxed_in": "r²SCAN+rVV10", "starting_structure": "a measured one from the Crystallography Open Database"}, "values": {"conductivity_W_per_m_K": null}, "ground_state": {"method": "r²SCAN+rVV10", "program": "dft", "energy_above_hull_meV_per_atom": 0, "magnetic_order": "none"}, "notes_on_the_results": {"notes": ["The conductivity isn't settled, since in displacements as large as thermal motion's at 300 K the cubic forces are 31.5% of the harmonic ones, and we trust force constants of the lattice at rest only up to 30%. Its phonons' widths are on average 4.6% of their frequencies. The fitted force constants give no imaginary phonon.", "The solution itself came to 0.41 W/(m K), as a mean over directions. That and the figures below may be far off, and count as no values. In our tests, crystals that were too anharmonic mostly came out at 0.4 to 0.9 times their measured conductivities, but CuI at 4 times. The force constants were fitted to the forces in 70 randomly displaced supercells, with Born charges found by perturbation theory with r²SCAN.", "By direction, the solution came to 0.35 W/(m K) along a, 0.58 along b and 0.29 along c.", "The heat capacity is 0.93 MJ/(m³ K). In displacements as large as classical thermal motion's, the cubic forces are 31% of the harmonic ones. The strongest bonds set that figure, which says little of a loosely held atom. Over all the modes, most of which carry little heat, the phonons' widths are on average 4.6% of their frequencies. Four-phonon collisions make 14% of the scattering of those that carry the heat.", "Half of the heat is carried by phonons below 20 cm⁻¹, and nine tenths below 62, in a spectrum that reaches 121. Half is carried by free paths of over 7.2 nm, in modes that hold 1.8% of the heat capacity. Half is carried by phonons that are faster than 0.98 km/s, and half by those that live longer than 7.2 ps. These medians follow whichever modes still carry the heat, so more scattering can raise them.", "By frequency, in steps of 10 cm⁻¹ from zero, the shares of the heat are 15, 34, 18, 11, 7, 4, 3, 2 and 2%, with 3% above 90. By branch, counted from the lowest at each wavevector, the first 6 carry 20, 14, 14, 4, 8 and 3%, and the other 54 together 36%.", "These are the 8 modes with the largest shares of the heat on this mesh of 315 wavevectors, each with its number of equivalent wavevectors, its frequency, speed and lifetime, and their joint share: branch 3 at q = (0, 1/15, 0), ×2, 10 cm⁻¹, 2.2 km/s, 51 ps, 3.8%; branch 5 at q = (1/7, 1/15, 1/3), ×8, 20 cm⁻¹, 2.0 km/s, 9.4 ps, 2.2%; branch 3 at q = (1/7, 1/15, 0), ×4, 15 cm⁻¹, 2.2 km/s, 14 ps, 2.0%; branch 3 at q = (1/7, 0, 0), ×2, 9 cm⁻¹, 1.9 km/s, 34 ps, 1.9%; branch 1 at q = (1/7, 1/15, 0), ×4, 6 cm⁻¹, 0.90 km/s, 71 ps, 1.6%; branch 5 at q = (0, 1/15, 1/3), ×4, 17 cm⁻¹, 2.0 km/s, 12 ps, 1.6%; branch 1 at q = (0, 1/15, 1/3), ×4, 9 cm⁻¹, 1.2 km/s, 30 ps, 1.4%; branch 1 at q = (1/7, 1/15, 1/3), ×8, 9 cm⁻¹, 1.1 km/s, 20 ps, 1.4%. The modes nearest Γ also stand for the longer waves that the mesh misses, so their shares, and those of the lowest frequencies, depend on the mesh.", "It would be 14% higher without four-phonon scattering, the same with one isotope of each element, and 1% lower by relaxation times, which treat every collision as resisting the flow. Tunnelling between modes gives 27% of it, or 0.11 W/(m K), which is left out of the shares of the heat above. Our own correction for the longest sound waves, which phono3py's mesh samples poorly, gives 8% of the conductivity. In grains of 100 nm, whose walls scatter every phonon, it is 0.37 W/(m K), or 90% as much. That includes 0.11 W/(m K) of tunnelling, which was calculated again with the walls' scattering added to the modes' widths. Of the heat in those grains, tunnelling aside, half is carried below 24 cm⁻¹ and nine tenths below 65, and the lowest three branches carry 43%. With tunnelling, the conductivity within such a grain is 0.32 W/(m K) along a, 0.52 along b and 0.26 along c. Tunnelling isn't calculated again for the mean values without four-phonon scattering and with one isotope of each element, but is held at 0.11 W/(m K).", "By the fitted force constants, the lowest optical mode at Γ is 19 cm⁻¹, moving the atoms mostly along a, with 54% of its kinetic energy on I (29% on I2 and 21% on I3) and 41% on Pb; and the lowest mode of the waves that double the cell, at q = (0, 0, 1/2), is 11 cm⁻¹, moving the atoms mostly along a, with 53% of its kinetic energy on I (19% on I2 and 17% on I3), 30% on Pb and 17% on Cs. Under 40 cm⁻¹ the fit can be off by tens of cm⁻¹, and can hide a weak instability. A mode can be low because its atoms are heavy, so these shares needn't show which atom is held most loosely.", "At 300 K its phonons are strongly damped. Heat then also shifts their frequencies, which is left out, and can change the value by a third or more.", "A separate calculation of its harmonic spectrum, by frozen waves, found no imaginary mode at its own wavevectors.", "The remaining notes are on the crystal's structure and ground state.", "Another structure of this formula, a measured one (COD 4127359) in space group Pnma too but with its atoms arranged differently, lies 26 meV per atom above the crystal.", "The ground state's band edges weren't searched for again with spin–orbit coupling, so its gap with that may be too wide."]}, "run_times": {"this_property": ["Drawing of randomly displaced supercells: 2 s on 4 vCPUs (AMD EPYC).", "r²SCAN+rVV10 single point, 74 runs: from 7 s (60 atoms, 2 k-points) to 88 s (100 atoms, 3 k-points) on 16 vCPUs, summing to 31 min.", "r²SCAN DFPT permittivity and Born charges with their ground state (20 atoms, 16 k-points, further k-points of its own for the field's response): 38 s on 16 vCPUs (AMD EPYC).", "phono3py and FourPhonon, phonon Boltzmann transport with three-phonon scattering and randomly sampled four-phonon processes, after a fit of force constants to given forces (20 atoms, 315 three-phonon q-points): 4.9 min on 16 vCPUs (AMD EPYC).", "Together these used 9.8 vCPU-hours."]}}